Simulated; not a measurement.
{"formula": "AlI3", "space_group": "P2_1/c", "property": "relaxed structure and ground state", "method": {"name": "PBE0", "program": "dft", "in_general": "The crystal is relaxed with density functional theory in a plane-wave PAW code, using PBE0, a hybrid functional with a quarter of exact exchange, with spin. DFT starts from a learned potential's guess (PET-MAD or PET-OMat) where that lies near the starting structure, and from the starting structure too where the guess goes far. A few collinear magnetic orders are tried wherever a moment survives, and the relaxation keeps the starting symmetry unless such an order lowers it. All this is at 0 K, for perfectly ordered crystals, without zero-point energy, spin–orbit coupling, a Hubbard U or long-range dispersion forces. Here r²SCAN relaxes each crystal first and searches its magnetic orders. PBE0 then relaxes it again on a coarser k-mesh, and its energy is corrected to the usual mesh by the change that r²SCAN shows between the two. In HSE06, where we tested it, that leaves an error of about 2 meV per atom in an insulator, and up to 20 in a metal. Where both functionals give a crystal no moments and a gap of over 0.15 eV, and r²SCAN shows that the coarser mesh displaces its structure, that is corrected in the same way.", "caveats": ["Spin–orbit coupling, which is left out, may narrow this gap. In our tests on 207 iodides, pooled over methods from PBE and r²SCAN to hybrids and G₀W₀, it took 0.2 eV off the gap in the median, and up to 0.5."]}, "caution": "Some of these results are doubtful; see the notes after them.", "values": {"volume_Å3_per_atom": 52.49, "density_g_per_cm3": 3.22, "formation_energy_eV_per_atom": -0.803, "band_gap_eV": 5.13, "least_direct_gap_eV": 5.13, "magnetic_order": "none"}, "structure": {"cell": {"a": 10.232, "b": 6.772, "c": 12.776, "beta": 108.43}, "sites": [["Al", "4e", 0.1843, 0.0057, 0.046], ["I", "4e", 0.0025, 0.7083, 0.3936], ["I", "4e", 0.3076, 0.2714, 0.4558], ["I", "4e", 0.3168, 0.7092, 0.6994]], "relaxed_in": "PBE0", "starting_structure": "a measured one from the Crystallography Open Database", "before_relaxation": {"space_group": "P2_1/c", "cell": {"a": 9.591, "b": 6.069, "c": 11.902, "beta": 108.05}, "sites": [["Al", "4e", 0.1947, 0.0019, 0.0485], ["I", "4e", 0.0008, 0.7312, 0.3833], ["I", "4e", 0.3274, 0.2495, 0.4538], ["I", "4e", 0.3295, 0.7448, 0.7094]]}}, "measured": ["Measured at an unlisted temperature: a = 9.591 Å, b = 6.069 Å, c = 11.902 Å and β = 108.05° (Zeitschrift für Kristallographie 219, 88, 2004; COD 8104000). The relaxed volume is 27.5% larger. In the measured cell, the relaxed fractional coordinates put every atom within 0.26 Å of its measured place."], "notes_on_the_results": {"notes": ["Relaxed AlI₃: space group P2_1/c, 16 atoms in the primitive cell, 52.49 Å³ per atom, 3.22 g/cm³", "Neighbours: Al has 4 I (2 at 2.47 and 2 at 2.66 Å) [AlI₄ tetrahedron, angles 95 to 120°]. I1 has 2 Al at 2.66 Å (85° apart). I2 has 1 Al at 2.47 Å. I3 has 1 Al at 2.47 Å. The shortest Al–Al distance is 3.58 Å.", "The strongest bonds, judged by their lengths, form separate Al₂I₆ groups, and the shortest contact between those is I–I at 4.61 Å.", "Formation energy: −0.803 eV per atom, from fcc Al (space group Fm-3m) and solid I₂ (space group Cmce).", "Magnetism: no moments.", "r²SCAN had relaxed the crystal to 45.36 Å³ per atom.", "Band gap (PBE0): 5.13 eV, direct, at Γ. The valence bands are as high at a point near k = (0.5, 0.44, 0), to within 0.01 eV. Spin–orbit coupling, which is left out, may narrow this gap. In our tests on 207 iodides, pooled over methods from PBE and r²SCAN to hybrids and G₀W₀, it took 0.2 eV off the gap in the median, and up to 0.5. On this structure r²SCAN's gap is 3.83 eV, and direct. Here k is in the reciprocal axes of the conventional cell."], "on_the_method": {"caveats": ["Its layers, chains or molecules are all but unbound in this functional, so its volume probably depends on where the relaxation stopped."]}}, "run_times": {"this_calculation": ["r²SCAN single point, 2 runs (16 atoms): 8 s (9 k-points) and 22 s (18 k-points, spin-polarised) on 4 vCPUs (AMD EPYC).", "r²SCAN single point (16 atoms, 50 k-points): 12 s on 16 vCPUs (AMD EPYC).", "r²SCAN relaxation, 2 runs (16 atoms): 11 s (48 k-points, 2 steps) and 12 s (18 k-points, 6 steps) on 16 vCPUs (AMD EPYC).", "PBE0 relaxation, 2 runs (16 atoms, 9 k-points): 48 s (2 steps) and 91 s (9 steps) on 16 vCPUs.", "r²SCAN single point with band energies, 3 runs (16 atoms, 12 k-points): from 9 s (bands at 21 k-points) to 17 s (bands at 47 k-points) on 16 vCPUs, summing to 42 s.", "PBE0 single point with band energies (16 atoms, 9 k-points, bands at 1 k-point): 24 s on 32 vCPUs (AMD EPYC).", "Together these used 72 vCPU-minutes."]}}